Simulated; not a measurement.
{"series": "Capture at the levels of Co_Ti in tetragonal SrTiO₃", "what_changes": "the charge", "about": "These values are gathered from the members' own records, and the series may have further members that aren't given here. A pair of members is compared in the methods that have both. The methods disagree on it if two put it in opposite orders, each by more than any stated margin, and it's otherwise too close to tell if one is within that margin. Signs are counted likewise. A percentage is null where the mean size is within the margin. Agreement between methods doesn't show that they're right.", "quantities": [{"quantity": "the level above the valence band, in eV", "methods_and_checks": ["DFT, in supercells of 120 to 224 sites, with the screened hybrid HSE06, r²SCAN with 1/ε∞ of exact exchange (DD-r²SCAN), the middle-range hybrid HISS and plain r²SCAN. Each has its own band edges and its own curves, along the line between the two charges' minima. A small v is a vacancy. HSE06's levels passed their lab check, missing 55 measured ones, mostly in Si, Ge and GaN, by 0.13 eV on average (10% of the gap), while HISS's and r²SCAN's failed it. HSE06's differences within a host missed by 0.14 eV, nearly their own mean size, its only three in oxides were about 0.4 eV too shallow, and no gate oxide or silicon nitride was checked."], "members": [{"member": "(+1/0)", "note": "Its own record has further notes. The search for starts, in HSE06 or r²SCAN, met a state well under its own lowest Co_Ti(+1), at this charge or another, in which the host had rearranged further or another defect had formed. That state wasn't taken as a start.", "HSE06": 0.4, "DD-r²SCAN": 0.6, "HISS": 0.46, "r²SCAN": 0.25}, {"member": "(-1/-2)", "note": "Its own record has further notes.", "HSE06": 1.75, "DD-r²SCAN": 1.99, "HISS": 1.95, "r²SCAN": 1.35}], "agreement": {"margin": 0.03, "all methods": {"on_each_member's_sign": {"disagree": 0}, "on_each_pair's_order": {"disagree": 0}}, "DD-r²SCAN against HSE06": {"on_each_member's_sign": {"disagree": 0}, "on_each_pair's_order": {"disagree": 0}, "mean_difference": 0.22, "mean_absolute_difference_as_percent_of_the_mean_size": 20.5, "mean_absolute_difference_in_changes_between_members_as_percent_of_their_mean_size": 3.0}, "HISS against HSE06": {"on_each_member's_sign": {"disagree": 0}, "on_each_pair's_order": {"disagree": 0}, "mean_difference": 0.13, "mean_absolute_difference_as_percent_of_the_mean_size": 12.1, "mean_absolute_difference_in_changes_between_members_as_percent_of_their_mean_size": 10.4}, "r²SCAN against HSE06": {"on_each_member's_sign": {"disagree": 0}, "on_each_pair's_order": {"disagree": 0}, "mean_difference": -0.275, "mean_absolute_difference_as_percent_of_the_mean_size": 25.6, "mean_absolute_difference_in_changes_between_members_as_percent_of_their_mean_size": 18.5}}}, {"quantity": "the mean of the two charges' relaxation energies, in eV", "methods_and_checks": ["DFT, in supercells of 120 to 224 sites, with the screened hybrid HSE06, r²SCAN with 1/ε∞ of exact exchange (DD-r²SCAN), the middle-range hybrid HISS and plain r²SCAN. Each has its own band edges and its own curves, along the line between the two charges' minima. A small v is a vacancy. These missed their lab check: 20 in HSE06, mostly in GaN, were too large by 0.17 eV on average (53% of their mean), as an offset and not a factor, though changes within a host were good to 28%."], "members": [{"member": "(+1/0)", "note": "Its own record has further notes. r²SCAN's rests on an extended curve.", "HSE06": 0.85, "DD-r²SCAN": 0.85, "HISS": 0.92, "r²SCAN": 0.75}, {"member": "(-1/-2)", "note": "Its own record has further notes.", "HSE06": 0.97, "DD-r²SCAN": 0.96, "HISS": 1.06, "r²SCAN": 0.75}], "agreement": {"margin": 0.03, "all methods": {"on_each_member's_sign": {"disagree": 0}, "on_each_pair's_order": {"agree": 0, "disagree": 0}}, "DD-r²SCAN against HSE06": {"on_each_member's_sign": {"disagree": 0}, "on_each_pair's_order": {"disagree": 0}, "mean_difference": -0.005, "mean_absolute_difference_as_percent_of_the_mean_size": 0.5, "mean_absolute_difference_in_changes_between_members_as_percent_of_their_mean_size": 8.3}, "HISS against HSE06": {"on_each_member's_sign": {"disagree": 0}, "on_each_pair's_order": {"disagree": 0}, "mean_difference": 0.08, "mean_absolute_difference_as_percent_of_the_mean_size": 8.8, "mean_absolute_difference_in_changes_between_members_as_percent_of_their_mean_size": 16.7}, "r²SCAN against HSE06": {"on_each_member's_sign": {"disagree": 0}, "on_each_pair's_order": {"agree": 0, "disagree": 0}, "mean_difference": -0.16, "mean_absolute_difference_as_percent_of_the_mean_size": 17.6, "mean_absolute_difference_in_changes_between_members_as_percent_of_their_mean_size": 100.0}}}, {"quantity": "the classical barrier to capturing an electron, in eV, where the level is in the gap and the curves give one under 2.5", "methods_and_checks": ["DFT, in supercells of 120 to 224 sites, with the screened hybrid HSE06, r²SCAN with 1/ε∞ of exact exchange (DD-r²SCAN), the middle-range hybrid HISS and plain r²SCAN. Each has its own band edges and its own curves, along the line between the two charges' minima. A small v is a vacancy. These missed their lab check: half of 16 in HSE06 were 0.12 to 2.3 eV where the measured activation energy is under 0.09, so a high one doesn't show that the real capture is slow."], "members": [{"member": "(+1/0)", "note": "Its own record has further notes. HISS's and r²SCAN's rest on an extended curve."}, {"member": "(-1/-2)", "note": "Its own record has further notes.", "HSE06": 0.09, "r²SCAN": 0.01}]}, {"quantity": "the classical barrier to capturing a hole, in eV, where the level is in the gap and the curves give one under 2.5", "methods_and_checks": ["DFT, in supercells of 120 to 224 sites, with the screened hybrid HSE06, r²SCAN with 1/ε∞ of exact exchange (DD-r²SCAN), the middle-range hybrid HISS and plain r²SCAN. Each has its own band edges and its own curves, along the line between the two charges' minima. A small v is a vacancy. These missed their lab check: half of 16 in HSE06 were 0.12 to 2.3 eV where the measured activation energy is under 0.09, so a high one doesn't show that the real capture is slow."], "members": [{"member": "(+1/0)", "note": "Its own record has further notes.", "HSE06": 0.06, "DD-r²SCAN": 0.02, "HISS": 0.06, "r²SCAN": 0.08}, {"member": "(-1/-2)", "note": "Its own record has further notes. HSE06's, DD-r²SCAN's, HISS's and r²SCAN's rest on an extended curve."}]}]}